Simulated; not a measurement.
{"series": "Ions by the loss of Cl from BF₃₋ₙClₙ, in the gas", "what_changes": "the number of F ligands that Cl replaces, n", "about": "These values are gathered from the members' own records, and the series may have further members that aren't given here. A pair of members is compared in the methods that have both. The methods disagree on it if two put it in opposite orders, each by more than any stated margin, and it's otherwise too close to tell if one is within that margin. Signs are counted likewise. A percentage is null where the mean size is within the margin. Agreement between methods doesn't show that they're right.", "quantities": [{"quantity": "the threshold at 0 K of dissociative attachment, with the electron on what is lost, in eV", "methods_and_checks": ["A threshold is the least energy that an electron has to bring for the parts at rest, with no barrier or resonance calculated, and a negative one means that the step gives out energy. Single points in PySCF, in a triple-zeta basis with diffuse functions (quadruple zeta for CCSD(T)), on ωB97X-D3(BJ) structures, with a shared spin–orbit shift and, unless the value is vertical, zero-point energy. A member may never have been made. Each ion has the lowest form that any start reached. Other isomers weren't searched for, and may lie lower. Thresholds of attachment aren't checked against measurements."], "members": [{"member": "e⁻ + BF2Cl → BF2 + Cl⁻", "ωB97M-V": 1.73, "PBE0-D3(BJ)": 1.64, "r²SCAN-D4": 1.55, "B2GP-PLYP-D3(BJ)": 1.63, "CCSD(T)": 1.69}, {"member": "e⁻ + BFCl2 → BFCl + Cl⁻", "ωB97M-V": 1.66, "PBE0-D3(BJ)": 1.58, "r²SCAN-D4": 1.47, "B2GP-PLYP-D3(BJ)": 1.57, "CCSD(T)": 1.61}, {"member": "e⁻ + BCl3 → BCl2 + Cl⁻", "ωB97M-V": 1.58, "PBE0-D3(BJ)": 1.49, "r²SCAN-D4": 1.37, "B2GP-PLYP-D3(BJ)": 1.5, "CCSD(T)": 1.52}], "agreement": {"margin": 0.05, "all methods": {"on_each_member's_sign": {"agree": 3, "disagree": 0}, "on_each_pair's_order": {"agree": 3, "disagree": 0}}, "PBE0-D3(BJ) against ωB97M-V": {"on_each_member's_sign": {"agree": 3, "disagree": 0}, "on_each_pair's_order": {"agree": 3, "disagree": 0}, "mean_difference": -0.0867, "mean_absolute_difference_as_percent_of_the_mean_size": 5.2, "mean_absolute_difference_in_changes_between_members_as_percent_of_their_mean_size": 6.7}, "r²SCAN-D4 against ωB97M-V": {"on_each_member's_sign": {"agree": 3, "disagree": 0}, "on_each_pair's_order": {"agree": 3, "disagree": 0}, "mean_difference": -0.193, "mean_absolute_difference_as_percent_of_the_mean_size": 11.7, "mean_absolute_difference_in_changes_between_members_as_percent_of_their_mean_size": 20.0}, "B2GP-PLYP-D3(BJ) against ωB97M-V": {"on_each_member's_sign": {"agree": 3, "disagree": 0}, "on_each_pair's_order": {"agree": 3, "disagree": 0}, "mean_difference": -0.09, "mean_absolute_difference_as_percent_of_the_mean_size": 5.4, "mean_absolute_difference_in_changes_between_members_as_percent_of_their_mean_size": 13.3}, "CCSD(T) against ωB97M-V": {"on_each_member's_sign": {"agree": 3, "disagree": 0}, "on_each_pair's_order": {"agree": 3, "disagree": 0}, "mean_difference": -0.05, "mean_absolute_difference_as_percent_of_the_mean_size": 3.0, "mean_absolute_difference_in_changes_between_members_as_percent_of_their_mean_size": 13.3}}}, {"quantity": "the threshold at 0 K of dissociative ionisation, in eV", "methods_and_checks": ["A threshold is the least energy that an electron has to bring for the parts at rest, with no barrier or resonance calculated, and a negative one means that the step gives out energy. Single points in PySCF, in a triple-zeta basis with diffuse functions (quadruple zeta for CCSD(T)), on ωB97X-D3(BJ) structures, with a shared spin–orbit shift and, unless the value is vertical, zero-point energy. A member may never have been made. Each ion has the lowest form that any start reached. Other isomers weren't searched for, and may lie lower. The check that follows covers only the members that are marked as within it. On 16 measured thresholds of dissociative ionisation (of halomethanes, three hydrides and three carbonyls), ωB97M-V is off by a mean of 0.25 eV (2.1%), which passes the limit of 3% that was set beforehand, as do its trends."], "members": [{"member": "e⁻ + BFCl2 → BFCl⁺ + Cl + 2 e⁻", "ωB97M-V": 12.98, "PBE0-D3(BJ)": 13.07, "r²SCAN-D4": 13.06, "B2GP-PLYP-D3(BJ)": 12.92, "CCSD(T)": 12.99}, {"member": "e⁻ + BCl3 → BCl2⁺ + Cl + 2 e⁻", "ωB97M-V": 12.37, "PBE0-D3(BJ)": 12.46, "r²SCAN-D4": 12.42, "B2GP-PLYP-D3(BJ)": 12.31, "CCSD(T)": 12.39}], "agreement": {"margin": 0.05, "all methods": {"on_each_member's_sign": {"agree": 2, "disagree": 0}, "on_each_pair's_order": {"agree": 1, "disagree": 0}}, "PBE0-D3(BJ) against ωB97M-V": {"on_each_member's_sign": {"agree": 2, "disagree": 0}, "on_each_pair's_order": {"agree": 1, "disagree": 0}, "mean_difference": 0.09, "mean_absolute_difference_as_percent_of_the_mean_size": 0.7, "mean_absolute_difference_in_changes_between_members_as_percent_of_their_mean_size": 0.0}, "r²SCAN-D4 against ωB97M-V": {"on_each_member's_sign": {"agree": 2, "disagree": 0}, "on_each_pair's_order": {"agree": 1, "disagree": 0}, "mean_difference": 0.065, "mean_absolute_difference_as_percent_of_the_mean_size": 0.5, "mean_absolute_difference_in_changes_between_members_as_percent_of_their_mean_size": 4.9}, "B2GP-PLYP-D3(BJ) against ωB97M-V": {"on_each_member's_sign": {"agree": 2, "disagree": 0}, "on_each_pair's_order": {"agree": 1, "disagree": 0}, "mean_difference": -0.06, "mean_absolute_difference_as_percent_of_the_mean_size": 0.5, "mean_absolute_difference_in_changes_between_members_as_percent_of_their_mean_size": 0.0}, "CCSD(T) against ωB97M-V": {"on_each_member's_sign": {"agree": 2, "disagree": 0}, "on_each_pair's_order": {"agree": 1, "disagree": 0}, "mean_difference": 0.015, "mean_absolute_difference_as_percent_of_the_mean_size": 0.1, "mean_absolute_difference_in_changes_between_members_as_percent_of_their_mean_size": 1.6}}}, {"quantity": "the threshold at 0 K of dissociative attachment, with the electron on what remains, in eV", "methods_and_checks": ["A threshold is the least energy that an electron has to bring for the parts at rest, with no barrier or resonance calculated, and a negative one means that the step gives out energy. Single points in PySCF, in a triple-zeta basis with diffuse functions (quadruple zeta for CCSD(T)), on ωB97X-D3(BJ) structures, with a shared spin–orbit shift and, unless the value is vertical, zero-point energy. A member may never have been made. Each ion has the lowest form that any start reached. Other isomers weren't searched for, and may lie lower. Thresholds of attachment aren't checked against measurements."], "members": [{"member": "e⁻ + BFCl2 → BFCl⁻ + Cl", "ωB97M-V": 3.78, "PBE0-D3(BJ)": 3.92, "r²SCAN-D4": 3.93, "B2GP-PLYP-D3(BJ)": 3.83, "CCSD(T)": 3.72}, {"member": "e⁻ + BCl3 → BCl2⁻ + Cl", "ωB97M-V": 3.74, "PBE0-D3(BJ)": 3.85, "r²SCAN-D4": 3.85, "B2GP-PLYP-D3(BJ)": 3.78, "CCSD(T)": 3.61}], "agreement": {"margin": 0.05, "all methods": {"on_each_member's_sign": {"agree": 2, "disagree": 0}, "on_each_pair's_order": {"agree": 0, "disagree": 0, "too_close_to_tell": 1}}, "PBE0-D3(BJ) against ωB97M-V": {"on_each_member's_sign": {"agree": 2, "disagree": 0}, "on_each_pair's_order": {"agree": 0, "disagree": 0, "too_close_to_tell": 1}, "mean_difference": 0.125, "mean_absolute_difference_as_percent_of_the_mean_size": 3.3, "mean_absolute_difference_in_changes_between_members_as_percent_of_their_mean_size": null}, "r²SCAN-D4 against ωB97M-V": {"on_each_member's_sign": {"agree": 2, "disagree": 0}, "on_each_pair's_order": {"agree": 0, "disagree": 0, "too_close_to_tell": 1}, "mean_difference": 0.13, "mean_absolute_difference_as_percent_of_the_mean_size": 3.5, "mean_absolute_difference_in_changes_between_members_as_percent_of_their_mean_size": null}, "B2GP-PLYP-D3(BJ) against ωB97M-V": {"on_each_member's_sign": {"agree": 2, "disagree": 0}, "on_each_pair's_order": {"agree": 0, "disagree": 0, "too_close_to_tell": 1}, "mean_difference": 0.045, "mean_absolute_difference_as_percent_of_the_mean_size": 1.2, "mean_absolute_difference_in_changes_between_members_as_percent_of_their_mean_size": null}, "CCSD(T) against ωB97M-V": {"on_each_member's_sign": {"agree": 2, "disagree": 0}, "on_each_pair's_order": {"agree": 0, "disagree": 0, "too_close_to_tell": 1}, "mean_difference": -0.095, "mean_absolute_difference_as_percent_of_the_mean_size": 2.5, "mean_absolute_difference_in_changes_between_members_as_percent_of_their_mean_size": null}}}]}